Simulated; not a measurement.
{"formula": "Cs2AcScTe4", "space_group": "P2/m", "property": "effective masses", "method": {"name": "r²SCAN+rVV10 without spin–orbit coupling or phonons, as the bare bands' conductivity masses, averaged over each edge's carriers at 300 K", "program": "The DFT code and BoltzTraP2 26.3.1", "known_error": "In our tests against HSE06 with spin–orbit coupling, r²SCAN's mean masses were 8% off for the electrons of 12 semiconductors and 13% off for the holes of nine, which were mostly too light."}, "notes": ["A carrier's mass is the harmonic mean over directions.", "The distance to the next band is the least at one k-point, among the states within 0.1 eV of the edge.", "Spin–orbit coupling on its heavy atoms can change the masses markedly.", "The remaining notes are on the crystal's structure and ground state.", "The gap in r²SCAN+rVV10 is typically 20 to 30% too narrow, by our tests.", "With spin–orbit coupling a gap in r²SCAN+rVV10 is usually too narrow, so it needn't be nearer the real one than the gap without."], "values": {"electron_mass_mₑ": 0.69, "electron_masses_by_direction_mₑ": {"along b": 0.48, "at 6° from the normal to the bc plane": 0.77, "at 6° from c": 1.1}, "electron_density_of_states_mass_mₑ": 1.1, "effective_density_of_conduction_states_at_300_K_per_cm3": 3e+19, "conduction_bottom_at": "Γ", "distance_to_the_next_conduction_band_eV": 0.05, "hole_mass_mₑ": 0.63, "hole_masses_by_direction_mₑ": {"at 3° from a": 0.35, "along b": 0.64, "at 3° from the normal to the ab plane": 2.6}, "hole_density_of_states_mass_mₑ": 0.85, "effective_density_of_valence_states_at_300_K_per_cm3": 2e+19, "valence_top_at": "Γ", "distance_to_the_next_valence_band_eV": 0.0}, "structure": {"cell": {"a": 8.004, "b": 4.592, "c": 9.242, "beta": 106.46}, "sites": [["Cs", "1a", 0, 0, 0], ["Cs", "1e", 0.5, 0.5, 0], ["Sc", "1f", 0, 0.5, 0.5], ["Ac", "1g", 0.5, 0, 0.5], ["Te", "2m", 0.2037, 0, 0.6859], ["Te", "2n", 0.239, 0.5, 0.302]], "relaxed_in": "r²SCAN+rVV10", "starting_structure": "a calculated one from the Alexandria database"}, "ground_state": {"method": "r²SCAN+rVV10", "program": "dft", "energy_above_hull_meV_per_atom": 48, "magnetic_order": "none"}, "run_times": {"this_property": ["r²SCAN+rVV10 single point with band energies, 6 runs (8 atoms, 32 k-points): from 17 s (bands at 52 k-points) to 42 s (bands at 253 k-points) on 16 vCPUs, summing to 3.3 min.", "BoltzTraP2, band interpolation and Boltzmann transport (8 atoms, 5 bands, 820 irreducible k-points): 22 s on 4 vCPUs (Intel Xeon).", "Together these used 55 vCPU-minutes."]}}